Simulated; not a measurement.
{"fragment": "Ti(CH3CH(CH3)O)(CH3C(CH3)O)", "formula": "TiC6H13O2", "face": "TiN(100)", "about": "Part of a network of reactions for the thermal atomic layer deposition of TiN on itself. The slab was cut from the crystal at rev-vdW-DF2's lattice (a = 4.230 Å), and is 6.4 Å thick, with its lowest 50% of atoms held and N and Ti outermost. In rev-vdW-DF2 it had the lowest surface energy of 6 endings with the film's own formula, of 6 low-index faces that aren't polar, each in its smallest cell. In rev-vdW-DF2's tests of this slab with Cl, CO and an adatom, a finer k-mesh than the energies' moved an energy of adsorption by up to 0.03 eV (1.4%), a wider cell (where the site was the same) by 0.010 eV (0.5%), and more held layers by 0.12 eV (6.2%), where the percentages are of those energies' mean size. Its low work function can bring the program's warning of density in the vacuum, but 7.5 Å more vacuum moved the energies of NH₃, NH₂ and Br by under 0.001 eV (0.1% of their binding). Vibrations are taken on a rigid slab, so by the reduced mass the stretch of a bond to one of its N, other than H's, can be a quarter or more too low.", "method": "Plane-wave PAW DFT. rev-vdW-DF2 made the structures and vibrations, from starts that learned potentials proposed, and r²SCAN+rVV10, optB88-vdW and RPBE are single points on those structures. optB88-vdW is close kin to rev-vdW-DF2, so their agreement shows little, and RPBE has no dispersion, so it binds large fragments too weakly. A star marks what is adsorbed. Each fragment is alone in its cell on a clean face, where a film that grows is crowded and rough. Energies are electronic, with no zero-point energy unless they say so. The slab is Ti48N48, with its lowest 48 atoms held, in a cell of 1.07 nm² by 25 Å, with a dipole correction. Its k-mesh is 2×2 shifted for structures and 3×3 for energies, which are extrapolated from a Gaussian smearing of 0.2 eV. Each energy had a search for lower electronic states. rev-vdW-DF2's also tested for a magnet, and the other methods have spin only where it found one. Free molecules and solids were relaxed in rev-vdW-DF2 too, in cells and meshes of their own, and each method has one cutoff for them and the slab. Atoms count as bonded within 1.22 times the sum of their covalent radii plus 0.1 Å, and hollows of different stacking aren't told apart. Wavenumbers are with the slab held still, so by the reduced mass the stretch of a bond to one of its atoms is too low, by up to about half where that atom is much the lighter.", "search": "The learned potential PET-MAD relaxed 112 starts, which were made by docking it at random sites. It then tried 96 changes to the lowest. Another learned potential relaxed 144 more starts. DFT relaxed 5 of the proposed structures.", "known_errors": ["Against 9 binding energies of H, O and small molecules on Ru, Rh and Ir, derived from measurements, the mean absolute error was 0.33 eV (29% of the mean size) in rev-vdW-DF2, 0.49 (43%) in r²SCAN+rVV10, 0.33 (29%) in optB88-vdW and 0.29 (25%) in RPBE. In rev-vdW-DF2, all of them were too strong. RPBE's error is mostly that of NH₃ and two alkanes, which it binds too weakly or not at all. In rev-vdW-DF2, 7 differences between them of over 0.2 eV (0.61 on average) were 25% off, and 100% had the right sign. So rev-vdW-DF2 missed our pass mark (0.2 eV and 25%, with differences under 50% off and 85% right in sign). Trends between faces are barely tested. No measured case had a halogen, a precursor or a large ligand, or was on Mo or a compound.", "In all 26 whole reactions that were checked against tabulated enthalpies (of metal halides, carbonyls and RuO₄), all four methods put the way from the gaseous precursor to the film too far uphill, by a mean 1.6 to 1.9 eV a molecule (47% to 57% of the mean size). Their spread doesn't show this error, and how it's shared among the steps is unknown.", "A random 75 early fragments were searched again, about three times as hard and from another seed. In rev-vdW-DF2 that found a state over 0.1 eV lower (3% of a mean formation energy) in 6 of them, by at most 0.8 eV. The larger ones among them had had about 50 to 65 starts on PET-MAD, where later ones have 112."], "formation_energy_eV": {"reaction": "Ti(solid) + 6 CH4(g) + 2 H2O(g) → Ti(CH3CH(CH3)O)(CH3C(CH3)O)* + 7.5 H2(g)", "rev-vdW-DF2": 1.62, "r²SCAN+rVV10": 1.76, "optB88-vdW": 1.16, "RPBE": 4.64, "range": "3.48 eV, 152% of their mean size (0.60 eV without RPBE)", "signs": "agree"}, "in_rev-vdW-DF2": {"bonded": "Ti to 1 N and 4 Ti; O to 1 Ti; C to 1 Ti", "bonds_to_the_slab_Å": {"Ti1–N(s)": [1.97], "Ti1–Ti(s)": [2.92, 2.98, 3.01, 3.02], "O12–Ti(s)": [2.14], "C17–Ti(s)": [2.5]}, "own_bonds_Å": {"C2–C6": 1.52, "C6–C8": 1.52, "Ti1–O12": 1.92, "C6–O12": 1.44, "Ti1–C17": 2.4, "C13–C17": 1.53, "C17–C18": 1.53, "Ti1–O22": 1.82, "C17–O22": 1.43}, "bader_charge_e": -0.29, "bader_charges_e": {"Ti1": 1.43, "C2": 0.03, "C6": 0.51, "C8": 0.02, "O12": -1.18, "C13": 0.01, "C17": 0.11, "C18": 0.02, "O22": -1.06}, "work_function_eV": {"clean": 3.17, "with_it": 3.51}, "d_band_centre_of_the_bonded_atoms_when_clean_eV": 0.79, "largest_move_of_a_slab_atom_Å": 0.15, "wavenumbers_cm-1": "50 58 80 86 101 113 134 150 172 203 233 240 249 271 293 306 317 322 370 407 421 433 452 574 718 777 824 887 896 900 905 942 952 1039 1095 1107 1124 1127 1150 1304 1314 1319 1329 1332 1344 1408 1415 1422 1426 1430 1431 1440 1451 2866 2868 2876 2908 2911 2915 2924 2987 2995 2995 3000 3018 3023", "poses_and_their_eV_above_it_on_the_structures_mesh": [["Ti to 1 N and 4 Ti; O to 1 Ti; C to 1 Ti", 0.0], ["Ti to 1 N and 4 Ti; O to 1 Ti (×2)", 0.04], ["Ti to 1 N and 4 Ti; O to 1 Ti (×2)", 0.05]], "structure_Å": "Ti1 0.00 0.00 1.96; C2 3.76 -0.69 3.20; H3 3.25 -1.66 3.10; H4 4.46 -0.56 2.36; H5 4.36 -0.70 4.13; C6 2.75 0.45 3.23; H7 2.12 0.33 4.13; C8 3.41 1.82 3.28; H9 3.99 1.94 4.21; H10 4.11 1.94 2.43; H11 2.65 2.62 3.24; O12 1.88 0.37 2.09; C13 -2.88 -1.82 2.82; H14 -3.12 -1.88 3.90; H15 -2.16 -2.62 2.59; H16 -3.82 -2.01 2.27; C17 -2.30 -0.44 2.48; C18 -3.32 0.65 2.81; H19 -4.26 0.51 2.25; H20 -3.59 0.60 3.89; H21 -2.91 1.65 2.61; O22 -1.17 -0.24 3.33; Ti(s) -0.41 2.17 -0.10; Ti(s) 2.17 0.44 -0.03; Ti(s) -2.12 -0.41 -0.01; Ti(s) 0.45 -2.15 -0.10; N(s) 0.00 0.01 0.00"}, "run_times": ["a search for a fragment's poses with the learned potential PET-MAD (118 atoms): 799 s on 16 vCPUs (AMD EPYC).", "relaxations with a learned potential, and not DFT (118 atoms): 38 s on one shared H100.", "rev-vdW-DF2 relaxation of a slab, 6 runs (96 to 118 atoms): 72 to 1,741 s each on 16 vCPUs (Intel Xeon).", "rev-vdW-DF2 single point on a slab, with a search for lower electronic states, 3 runs (96 to 118 atoms): 53 to 2,345 s each on 16 vCPUs (AMD EPYC, Intel Xeon).", "r²SCAN+rVV10 single point on a slab, with a search for lower electronic states, 2 runs (96 to 118 atoms): 141 to 378 s each on 16 vCPUs (AMD EPYC, Intel Xeon).", "optB88-vdW single point on a slab, with a search for lower electronic states, 2 runs (96 to 118 atoms): 53 to 161 s each on 16 vCPUs (AMD EPYC, Intel Xeon).", "RPBE single point on a slab, with a search for lower electronic states, 2 runs (96 to 118 atoms): 80 to 125 s each on 16 vCPUs (Intel Xeon).", "rev-vdW-DF2 force constants of an adsorbate by finite differences in the DFT code, 4 runs (118 atoms): 568 to 1,641 s each on 16 vCPUs (AMD EPYC, Intel Xeon)."]}